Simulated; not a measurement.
{"series": "A free film of monoclinic (P2₁/c) Hf0.5Zr0.5O2 with (-111) faces, 6 layers of cations thick, at its crystal's own lattice, bare, doped with 1 × (2 La for Hf and 1 O vacancy) in the cell", "what_changes": "the cell, in which a larger one dilutes the dopants", "about": "These values are gathered from the members' own records, and the series may have further members that aren't given here. A pair of members is compared in the methods that have both. The methods disagree on it if two put it in opposite orders, each by more than any stated margin, and it's otherwise too close to tell if one is within that margin. Signs are counted likewise. A percentage is null where the mean size is within the margin. Agreement between methods doesn't show that they're right.", "quantities": [{"quantity": "the segregation energy from the middle to the top layer, in eV for each atom of the first-named dopant", "methods_and_checks": ["Single points, in VASP unless another code is named, on r²SCAN+rVV10 structures that the learned potential PET-MAD searched, at 0 K with static nuclei. One-shot HSE06 is HSE06's energy and levels on r²SCAN+rVV10's orbitals, without self-consistency. Each member is in the lowest form that was found to keep its phase and its dopants' depth, and their sites in those needn't be alike. r²SCAN+rVV10's segregation energies, against 4 estimated from annealed surfaces (Y in ZrO2 and Al2O3, Ca in MgO and Mg in Al2O3): 143% off on average (our mark is 50%), and 3 are too large in size; 4 of 4 have the right sign. This missed our marks. Their trends across dopants, and the solution energies, are unchecked. A search with twice the effort, from another seed, found a lower form, by over 0.05 eV a cell, in 3 of 35 of the dopants' depths that keep their phase. The largest gain was 1.05 eV a cell, or 70% of their mean solution energy."], "members": [{"member": "1×1", "note": "Its record lists doubts. With the dopants in the second layer, the O vacancy has ended at or partly at the top face, so the values there include its own segregation.", "r²SCAN+rVV10": -1.502, "r²SCAN": -1.504, "PBEsol": -1.427, "LDA": -1.463, "one-shot HSE06": -1.537}, {"member": "2×1", "r²SCAN+rVV10": -1.824, "r²SCAN": -1.791, "PBEsol": -1.687, "LDA": -1.757, "one-shot HSE06": -1.778}], "agreement": {"margin": 0.03, "all methods": {"on_each_member's_sign": {"agree": 2, "disagree": 0}, "on_each_pair's_order": {"agree": 1, "disagree": 0}}, "r²SCAN against r²SCAN+rVV10": {"on_each_member's_sign": {"agree": 2, "disagree": 0}, "on_each_pair's_order": {"agree": 1, "disagree": 0}, "mean_difference": 0.0155, "mean_absolute_difference_as_percent_of_the_mean_size": 1.1, "mean_absolute_difference_in_changes_between_members_as_percent_of_their_mean_size": 10.9}, "PBEsol against r²SCAN+rVV10": {"on_each_member's_sign": {"agree": 2, "disagree": 0}, "on_each_pair's_order": {"agree": 1, "disagree": 0}, "mean_difference": 0.106, "mean_absolute_difference_as_percent_of_the_mean_size": 6.4, "mean_absolute_difference_in_changes_between_members_as_percent_of_their_mean_size": 19.3}, "LDA against r²SCAN+rVV10": {"on_each_member's_sign": {"agree": 2, "disagree": 0}, "on_each_pair's_order": {"agree": 1, "disagree": 0}, "mean_difference": 0.053, "mean_absolute_difference_as_percent_of_the_mean_size": 3.2, "mean_absolute_difference_in_changes_between_members_as_percent_of_their_mean_size": 8.7}, "one-shot HSE06 against r²SCAN+rVV10": {"on_each_member's_sign": {"agree": 2, "disagree": 0}, "on_each_pair's_order": {"agree": 1, "disagree": 0}, "mean_difference": 0.0055, "mean_absolute_difference_as_percent_of_the_mean_size": 2.4, "mean_absolute_difference_in_changes_between_members_as_percent_of_their_mean_size": 25.2}}}, {"quantity": "the segregation energy from the middle to the second layer, in eV for each atom of the first-named dopant", "methods_and_checks": ["Single points, in VASP unless another code is named, on r²SCAN+rVV10 structures that the learned potential PET-MAD searched, at 0 K with static nuclei. One-shot HSE06 is HSE06's energy and levels on r²SCAN+rVV10's orbitals, without self-consistency. Each member is in the lowest form that was found to keep its phase and its dopants' depth, and their sites in those needn't be alike. r²SCAN+rVV10's segregation energies, against 4 estimated from annealed surfaces (Y in ZrO2 and Al2O3, Ca in MgO and Mg in Al2O3): 143% off on average (our mark is 50%), and 3 are too large in size; 4 of 4 have the right sign. This missed our marks. Their trends across dopants, and the solution energies, are unchecked. A search with twice the effort, from another seed, found a lower form, by over 0.05 eV a cell, in 3 of 35 of the dopants' depths that keep their phase. The largest gain was 1.05 eV a cell, or 70% of their mean solution energy."], "members": [{"member": "1×1", "note": "Its record lists doubts. With the dopants in the second layer, the O vacancy has ended at or partly at the top face, so the values there include its own segregation.", "r²SCAN+rVV10": -0.357, "r²SCAN": -0.322, "PBEsol": -0.365, "LDA": -0.465, "one-shot HSE06": -0.365}, {"member": "2×1", "r²SCAN+rVV10": -0.098, "r²SCAN": -0.111, "PBEsol": -0.157, "LDA": -0.201, "one-shot HSE06": -0.159}], "agreement": {"margin": 0.03, "all methods": {"on_each_member's_sign": {"agree": 2, "disagree": 0}, "on_each_pair's_order": {"agree": 1, "disagree": 0}}, "r²SCAN against r²SCAN+rVV10": {"on_each_member's_sign": {"agree": 2, "disagree": 0}, "on_each_pair's_order": {"agree": 1, "disagree": 0}, "mean_difference": 0.011, "mean_absolute_difference_as_percent_of_the_mean_size": 10.5, "mean_absolute_difference_in_changes_between_members_as_percent_of_their_mean_size": 18.5}, "PBEsol against r²SCAN+rVV10": {"on_each_member's_sign": {"agree": 2, "disagree": 0}, "on_each_pair's_order": {"agree": 1, "disagree": 0}, "mean_difference": -0.0335, "mean_absolute_difference_as_percent_of_the_mean_size": 14.7, "mean_absolute_difference_in_changes_between_members_as_percent_of_their_mean_size": 19.7}, "LDA against r²SCAN+rVV10": {"on_each_member's_sign": {"agree": 2, "disagree": 0}, "on_each_pair's_order": {"agree": 1, "disagree": 0}, "mean_difference": -0.106, "mean_absolute_difference_as_percent_of_the_mean_size": 46.4, "mean_absolute_difference_in_changes_between_members_as_percent_of_their_mean_size": 1.9}, "one-shot HSE06 against r²SCAN+rVV10": {"on_each_member's_sign": {"agree": 2, "disagree": 0}, "on_each_pair's_order": {"agree": 1, "disagree": 0}, "mean_difference": -0.0345, "mean_absolute_difference_as_percent_of_the_mean_size": 15.2, "mean_absolute_difference_in_changes_between_members_as_percent_of_their_mean_size": 20.5}}}, {"quantity": "the segregation energy from the second to the top layer, in eV for each atom of the first-named dopant", "methods_and_checks": ["Single points, in VASP unless another code is named, on r²SCAN+rVV10 structures that the learned potential PET-MAD searched, at 0 K with static nuclei. One-shot HSE06 is HSE06's energy and levels on r²SCAN+rVV10's orbitals, without self-consistency. Each member is in the lowest form that was found to keep its phase and its dopants' depth, and their sites in those needn't be alike. r²SCAN+rVV10's segregation energies, against 4 estimated from annealed surfaces (Y in ZrO2 and Al2O3, Ca in MgO and Mg in Al2O3): 143% off on average (our mark is 50%), and 3 are too large in size; 4 of 4 have the right sign. This missed our marks. Their trends across dopants, and the solution energies, are unchecked. A search with twice the effort, from another seed, found a lower form, by over 0.05 eV a cell, in 3 of 35 of the dopants' depths that keep their phase. The largest gain was 1.05 eV a cell, or 70% of their mean solution energy."], "members": [{"member": "1×1", "note": "Its record lists doubts. With the dopants in the second layer, the O vacancy has ended at or partly at the top face, so the values there include its own segregation.", "r²SCAN+rVV10": -1.145, "r²SCAN": -1.182, "PBEsol": -1.062, "LDA": -0.997, "one-shot HSE06": -1.173}, {"member": "2×1", "r²SCAN+rVV10": -1.726, "r²SCAN": -1.68, "PBEsol": -1.53, "LDA": -1.556, "one-shot HSE06": -1.619}], "agreement": {"margin": 0.03, "all methods": {"on_each_member's_sign": {"agree": 2, "disagree": 0}, "on_each_pair's_order": {"agree": 1, "disagree": 0}}, "r²SCAN against r²SCAN+rVV10": {"on_each_member's_sign": {"agree": 2, "disagree": 0}, "on_each_pair's_order": {"agree": 1, "disagree": 0}, "mean_difference": 0.0045, "mean_absolute_difference_as_percent_of_the_mean_size": 2.9, "mean_absolute_difference_in_changes_between_members_as_percent_of_their_mean_size": 14.3}, "PBEsol against r²SCAN+rVV10": {"on_each_member's_sign": {"agree": 2, "disagree": 0}, "on_each_pair's_order": {"agree": 1, "disagree": 0}, "mean_difference": 0.139, "mean_absolute_difference_as_percent_of_the_mean_size": 9.7, "mean_absolute_difference_in_changes_between_members_as_percent_of_their_mean_size": 19.4}, "LDA against r²SCAN+rVV10": {"on_each_member's_sign": {"agree": 2, "disagree": 0}, "on_each_pair's_order": {"agree": 1, "disagree": 0}, "mean_difference": 0.159, "mean_absolute_difference_as_percent_of_the_mean_size": 11.1, "mean_absolute_difference_in_changes_between_members_as_percent_of_their_mean_size": 3.8}, "one-shot HSE06 against r²SCAN+rVV10": {"on_each_member's_sign": {"agree": 2, "disagree": 0}, "on_each_pair's_order": {"agree": 1, "disagree": 0}, "mean_difference": 0.0395, "mean_absolute_difference_as_percent_of_the_mean_size": 4.7, "mean_absolute_difference_in_changes_between_members_as_percent_of_their_mean_size": 23.2}}}, {"quantity": "the solution energy in the middle, against the dopants' and the host's own compounds, in eV for each atom of the first-named dopant", "methods_and_checks": ["Single points, in VASP unless another code is named, on r²SCAN+rVV10 structures that the learned potential PET-MAD searched, at 0 K with static nuclei. One-shot HSE06 is HSE06's energy and levels on r²SCAN+rVV10's orbitals, without self-consistency. Each member is in the lowest form that was found to keep its phase and its dopants' depth, and their sites in those needn't be alike. r²SCAN+rVV10's segregation energies, against 4 estimated from annealed surfaces (Y in ZrO2 and Al2O3, Ca in MgO and Mg in Al2O3): 143% off on average (our mark is 50%), and 3 are too large in size; 4 of 4 have the right sign. This missed our marks. Their trends across dopants, and the solution energies, are unchecked. A search with twice the effort, from another seed, found a lower form, by over 0.05 eV a cell, in 3 of 35 of the dopants' depths that keep their phase. The largest gain was 1.05 eV a cell, or 70% of their mean solution energy."], "members": [{"member": "1×1", "note": "Its record lists doubts. With the dopants in the second layer, the O vacancy has ended at or partly at the top face, so the values there include its own segregation.", "r²SCAN+rVV10": 0.991, "r²SCAN": 1.017, "PBEsol": 0.893, "LDA": 0.825, "one-shot HSE06": 0.987}, {"member": "2×1", "r²SCAN+rVV10": 1.12, "r²SCAN": 1.123, "PBEsol": 0.979, "LDA": 0.92, "one-shot HSE06": 1.06}], "agreement": {"margin": 0.03, "all methods": {"on_each_member's_sign": {"agree": 2, "disagree": 0}, "on_each_pair's_order": {"agree": 1, "disagree": 0}}, "r²SCAN against r²SCAN+rVV10": {"on_each_member's_sign": {"agree": 2, "disagree": 0}, "on_each_pair's_order": {"agree": 1, "disagree": 0}, "mean_difference": 0.0145, "mean_absolute_difference_as_percent_of_the_mean_size": 1.4, "mean_absolute_difference_in_changes_between_members_as_percent_of_their_mean_size": 17.8}, "PBEsol against r²SCAN+rVV10": {"on_each_member's_sign": {"agree": 2, "disagree": 0}, "on_each_pair's_order": {"agree": 1, "disagree": 0}, "mean_difference": -0.12, "mean_absolute_difference_as_percent_of_the_mean_size": 11.3, "mean_absolute_difference_in_changes_between_members_as_percent_of_their_mean_size": 33.3}, "LDA against r²SCAN+rVV10": {"on_each_member's_sign": {"agree": 2, "disagree": 0}, "on_each_pair's_order": {"agree": 1, "disagree": 0}, "mean_difference": -0.183, "mean_absolute_difference_as_percent_of_the_mean_size": 17.3, "mean_absolute_difference_in_changes_between_members_as_percent_of_their_mean_size": 26.4}, "one-shot HSE06 against r²SCAN+rVV10": {"on_each_member's_sign": {"agree": 2, "disagree": 0}, "on_each_pair's_order": {"agree": 1, "disagree": 0}, "mean_difference": -0.032, "mean_absolute_difference_as_percent_of_the_mean_size": 3.0, "mean_absolute_difference_in_changes_between_members_as_percent_of_their_mean_size": 43.4}}}, {"quantity": "the solution energy in the top layer, against the dopants' and the host's own compounds, in eV for each atom of the first-named dopant", "methods_and_checks": ["Single points, in VASP unless another code is named, on r²SCAN+rVV10 structures that the learned potential PET-MAD searched, at 0 K with static nuclei. One-shot HSE06 is HSE06's energy and levels on r²SCAN+rVV10's orbitals, without self-consistency. Each member is in the lowest form that was found to keep its phase and its dopants' depth, and their sites in those needn't be alike. r²SCAN+rVV10's segregation energies, against 4 estimated from annealed surfaces (Y in ZrO2 and Al2O3, Ca in MgO and Mg in Al2O3): 143% off on average (our mark is 50%), and 3 are too large in size; 4 of 4 have the right sign. This missed our marks. Their trends across dopants, and the solution energies, are unchecked. A search with twice the effort, from another seed, found a lower form, by over 0.05 eV a cell, in 3 of 35 of the dopants' depths that keep their phase. The largest gain was 1.05 eV a cell, or 70% of their mean solution energy."], "members": [{"member": "1×1", "note": "Its record lists doubts. With the dopants in the second layer, the O vacancy has ended at or partly at the top face, so the values there include its own segregation.", "r²SCAN+rVV10": -0.511, "r²SCAN": -0.487, "PBEsol": -0.534, "LDA": -0.637, "one-shot HSE06": -0.55}, {"member": "2×1", "r²SCAN+rVV10": -0.704, "r²SCAN": -0.668, "PBEsol": -0.708, "LDA": -0.837, "one-shot HSE06": -0.717}], "agreement": {"margin": 0.03, "all methods": {"on_each_member's_sign": {"agree": 2, "disagree": 0}, "on_each_pair's_order": {"agree": 1, "disagree": 0}}, "r²SCAN against r²SCAN+rVV10": {"on_each_member's_sign": {"agree": 2, "disagree": 0}, "on_each_pair's_order": {"agree": 1, "disagree": 0}, "mean_difference": 0.03, "mean_absolute_difference_as_percent_of_the_mean_size": 4.9, "mean_absolute_difference_in_changes_between_members_as_percent_of_their_mean_size": 6.2}, "PBEsol against r²SCAN+rVV10": {"on_each_member's_sign": {"agree": 2, "disagree": 0}, "on_each_pair's_order": {"agree": 1, "disagree": 0}, "mean_difference": -0.0135, "mean_absolute_difference_as_percent_of_the_mean_size": 2.2, "mean_absolute_difference_in_changes_between_members_as_percent_of_their_mean_size": 9.8}, "LDA against r²SCAN+rVV10": {"on_each_member's_sign": {"agree": 2, "disagree": 0}, "on_each_pair's_order": {"agree": 1, "disagree": 0}, "mean_difference": -0.13, "mean_absolute_difference_as_percent_of_the_mean_size": 21.3, "mean_absolute_difference_in_changes_between_members_as_percent_of_their_mean_size": 3.6}, "one-shot HSE06 against r²SCAN+rVV10": {"on_each_member's_sign": {"agree": 2, "disagree": 0}, "on_each_pair's_order": {"agree": 1, "disagree": 0}, "mean_difference": -0.026, "mean_absolute_difference_as_percent_of_the_mean_size": 4.3, "mean_absolute_difference_in_changes_between_members_as_percent_of_their_mean_size": 13.5}}}, {"quantity": "the change in the top's vacuum level over the bottom's, with the dopants in the top layer, in eV", "methods_and_checks": ["Single points, in VASP unless another code is named, on r²SCAN+rVV10 structures that the learned potential PET-MAD searched, at 0 K with static nuclei. One-shot HSE06 is HSE06's energy and levels on r²SCAN+rVV10's orbitals, without self-consistency. Each member is in the lowest form that was found to keep its phase and its dopants' depth, and their sites in those needn't be alike. It hasn't been checked against measurements. A search with twice the effort, from another seed, found a lower form, by over 0.05 eV a cell, in 3 of 35 of the dopants' depths that keep their phase. The largest gain was 1.05 eV a cell, or 70% of their mean solution energy. A doped film often has several nearly tied forms, and which is lowest can change the vacuum's step by 1 eV, or as much as its whole size."], "members": [{"member": "1×1", "note": "Its record lists doubts. With the dopants in the second layer, the O vacancy has ended at or partly at the top face, so the values there include its own segregation.", "r²SCAN+rVV10": -1.59, "r²SCAN": -1.59, "PBEsol": -1.53, "LDA": -1.54}, {"member": "2×1", "r²SCAN+rVV10": -0.82, "r²SCAN": -0.82, "PBEsol": -0.79, "LDA": -0.8}], "agreement": {"margin": 0.05, "all methods": {"on_each_member's_sign": {"agree": 2, "disagree": 0}, "on_each_pair's_order": {"agree": 1, "disagree": 0}}, "r²SCAN against r²SCAN+rVV10": {"on_each_member's_sign": {"agree": 2, "disagree": 0}, "on_each_pair's_order": {"agree": 1, "disagree": 0}, "mean_difference": 0.0, "mean_absolute_difference_as_percent_of_the_mean_size": 0.0, "mean_absolute_difference_in_changes_between_members_as_percent_of_their_mean_size": 0.0}, "PBEsol against r²SCAN+rVV10": {"on_each_member's_sign": {"agree": 2, "disagree": 0}, "on_each_pair's_order": {"agree": 1, "disagree": 0}, "mean_difference": 0.045, "mean_absolute_difference_as_percent_of_the_mean_size": 3.7, "mean_absolute_difference_in_changes_between_members_as_percent_of_their_mean_size": 3.9}, "LDA against r²SCAN+rVV10": {"on_each_member's_sign": {"agree": 2, "disagree": 0}, "on_each_pair's_order": {"agree": 1, "disagree": 0}, "mean_difference": 0.035, "mean_absolute_difference_as_percent_of_the_mean_size": 2.9, "mean_absolute_difference_in_changes_between_members_as_percent_of_their_mean_size": 3.9}}}]}